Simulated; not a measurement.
{"formula": "Sr2AlTaO6", "space_group": "Fm-3m", "property": "relaxed structure and formation energy", "method": {"name": "r²SCAN", "program": "dft", "known_error": "On oxides and halides in our tests, it missed measured formation enthalpies by 0.07 eV per atom and volumes by 1% on average. Its competing phases and elements may have used any of our builds. Put on one zero, their energies agreed within 0.13 meV per atom in nine of ten, but about one magnetic run in fifty ended in another state."}, "notes": ["A learned potential took the relaxation's first steps, and DFT finished it. No distortion of lower symmetry was looked for, except any that an order of spins or orbitals brings, so the crystal may be unstable against one.", "The values with spin–orbit coupling rest on a further run, with no atom moved. All the others leave it out.", "The hull is built from a list of measured and predicted phases of these elements, in the same method. Most of those were relaxed by a learned potential and then loosely by DFT, which in a few left the potential's cell as it was.", "In our tests the cohesive energies of 22 transition metals missed by 0.4 eV per atom on average, and a compound carries its elements' errors in proportion.", "The formation energy is relative to fcc Sr (ferromagnetic in r²SCAN, unlike the real metal; the moments lower that metal by about 8 meV per Sr atom), fcc Al, bcc Ta and O₂ molecules.", "The relaxed crystal is itself among the listed phases, one from the Materials Project.", "In a wide-gap oxide of Ti, V, Nb, Ta, Mo or W, the gap in r²SCAN is typically 0 to 15% below the measured edge of absorption, by our tests.", "With spin–orbit coupling a gap in r²SCAN is usually too narrow, so it needn't be nearer the real one than the gap without."], "values": {"formation_energy_eV_per_atom": -3.372, "energy_above_hull_meV_per_atom": 0, "cohesive_energy_eV_per_atom": 6.59, "band_gap_eV": 4.18, "gap_is_direct": true, "least_direct_gap_eV": 4.18, "density_g_per_cm3": 6.74, "volume_Å3_per_atom": 11.8, "magnetic_order": "none", "formation_energy_with_spin_orbit_eV_per_atom": -3.371, "band_gap_with_spin_orbit_eV": 4.07, "least_direct_gap_with_spin_orbit_eV": 4.07, "dimensions_of_bonding": 3, "is_polar": false, "nearest_neighbours_Å": {"Al–O": 1.91, "Ta–O": 1.98, "Sr–O": 2.75}, "neighbours": {"Sr": "12 O at 2.75 Å [SrO₁₂ cuboctahedron]", "Al": "6 O at 1.91 Å [AlO₆ octahedron]", "Ta": "6 O at 1.98 Å [TaO₆ octahedron]", "O": "1 Al at 1.91 Å, 1 Ta at 1.98 Å (Al–O–Ta 180°) and 4 Sr at 2.75 Å"}, "shortest_distances_of_other_pairs_Å": {"Sr–Al": 3.37, "Sr–Ta": 3.37, "Sr–Sr": 3.89, "Al–Ta": 3.89}, "lowest_mixture_of_other_formulas": [{"formula": "Sr5Ta4O15", "space_group": "P-3c1", "share_of_atoms": 0.533, "formation_energy_eV_per_atom": -3.329, "structure_is_from": "the Materials Project"}, {"formula": "SrAl2O4", "space_group": "P2_1", "share_of_atoms": 0.311, "formation_energy_eV_per_atom": -3.323, "structure_is_from": "the Materials Project"}, {"formula": "Sr4AlTaO8", "space_group": "Cmmm", "share_of_atoms": 0.156, "formation_energy_eV_per_atom": -3.265, "structure_is_by_analogy": true}], "energy_above_that_mixture_meV_per_atom": -55}, "structure": {"cell": {"a": 7.787}, "sites": [["Sr", "8c", 0.25, 0.25, 0.25], ["Al", "4a", 0, 0, 0], ["Ta", "4b", 0.5, 0.5, 0.5], ["O", "24e", 0.2457, 0, 0]], "relaxed_in": "r²SCAN", "before_relaxation": {"source": "a calculated one from the Materials Cloud three-dimensional crystals database, as copied in the data set Massive Atomic Diversity", "space_group": "Fm-3m", "cell": {"a": 7.771}, "sites": [["Sr", "8c", 0.25, 0.25, 0.25], ["Al", "4a", 0, 0, 0], ["Ta", "4b", 0.5, 0.5, 0.5], ["O", "24e", 0.2455, 0, 0]]}}, "notes_on_the_results": {"notes": ["Through its 12 O, Sr shares faces with 6 Sr, 4 Al and 4 Ta, and corners with 12 Sr. Through its 6 O, Al shares faces with 8 Sr, and corners with 6 Ta. Through its 6 O, Ta shares faces with 8 Sr, and corners with 6 Al.", "Learned potentials relaxed some other structures of this formula and put them higher, and DFT didn't calculate them. The nearest is in space group P4/mmm, and is estimated to lie about 60 meV per atom higher.", "No moments survive from a start with parallel spins.", "The band gap is direct, at Γ."]}, "run_times": {"relaxation_and_ground_state": ["r²SCAN single point, 3 runs (10 atoms): from 3 s (7×7×7 k-mesh) to 7 s (4×4×4 k-mesh) on 4 vCPUs, summing to 16 s.", "r²SCAN relaxation (10 atoms, 4×4×4 k-mesh, 4 steps): 4 s on 4 vCPUs (Intel Xeon 6975P-C).", "r²SCAN single point with band energies, 2 runs (10 atoms, 4×4×4 k-mesh): 4 s (bands at 2 k-points) and 7 s (bands at 32 k-points) on 4 vCPUs (AMD EPYC).", "r²SCAN+SOC single point with band energies (10 atoms, 4×4×4 k-mesh, bands at 5 k-points): 11 s on 4 vCPUs (AMD EPYC).", "r²SCAN+SOC single point with band energies (10 atoms, 4×4×4 k-mesh, with a search for the band edges over many further k-points): 5 s on 16 vCPUs (AMD EPYC).", "Together these used 4.1 vCPU-minutes."]}}